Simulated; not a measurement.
{"formula": "C24H40O2", "space_group": "P-1", "property": "band gap", "method": {"name": "HSE06, without phonons or spin–orbit coupling, but for the values that name the coupling", "program": "dft", "known_error": "In our tests on crystals of molecules or rare-gas atoms, HSE06's gap was 2 to 4.6 eV narrower than our G₀W₀'s and 3.8 narrower than one measured band gap, though 0.3 above one edge of absorption."}, "notes": ["Coordinates of k are in the reciprocal axes of the conventional cell."], "values": {"band_gap_eV": 5.42, "gap_type": "direct", "valence_top_at": "zone-boundary point k = (0.5, 0, −0.5)", "conduction_bottom_at": "zone-boundary point k = (0.5, 0, −0.5)", "least_direct_gap_eV": 5.42, "band_gap_with_spin_orbit_eV": 5.42}, "structure": {"cell": {"a": 5.653, "b": 9.125, "c": 10.093, "alpha": 97.13, "beta": 96.29, "gamma": 100.02}, "sites": [["C", "2i", 0.0115, 0.2793, 0.1384], ["C", "2i", 0.0634, 0.5695, 0.8863], ["C", "2i", 0.0834, 0.8613, 0.3873], ["C", "2i", 0.1187, 0.4755, 0.7575], ["C", "2i", 0.1145, 0.6335, 0.2333], ["C", "2i", 0.1278, 0.2128, 0.0204], ["C", "2i", 0.1326, 0.5635, 0.1104], ["C", "2i", 0.2147, 0.8311, 0.8425], ["C", "2i", 0.199, 0.3002, 0.2644], ["C", "2i", 0.2551, 0.7646, 0.3303], ["C", "2i", 0.3871, 0.7047, 0.4475], ["C", "2i", 0.4409, 0.8604, 0.2616], ["H", "2i", 0.0134, 0.0919, 0.6919], ["H", "2i", -0.0005, 0.1802, 0.9284], ["H", "2i", 0.051, 0.204, 0.5621], ["H", "2i", 0.1351, 0.5314, 0.6682], ["H", "2i", 0.1351, 0.3472, 0.3557], ["H", "2i", 0.1674, 0.9397, 0.8284], ["H", "2i", 0.1861, 0.9549, 0.461], ["H", "2i", 0.1917, 0.1121, 0.0459], ["H", "2i", 0.2804, 0.4278, 0.7806], ["H", "2i", 0.2382, 0.1899, 0.2798], ["H", "2i", 0.2935, 0.7906, 0.754], ["H", "2i", 0.2838, 0.2921, 0.0005], ["H", "2i", 0.2584, 0.6337, 0.497], ["H", "2i", 0.3533, 0.8487, 0.9301], ["H", "2i", 0.3687, 0.3722, 0.2525], ["H", "2i", 0.3532, 0.9118, 0.1824], ["H", "2i", 0.439, 0.2067, 0.7842], ["H", "2i", 0.4853, 0.7982, 0.5228], ["H", "2i", 0.4477, 0.0491, 0.6647], ["H", "2i", 0.5165, 0.6377, 0.4124], ["O", "2i", 0.2507, 0.5967, 1.0046]], "relaxed_in": "r²SCAN+rVV10", "starting_structure": "a measured one from the Crystallography Open Database"}, "ground_state": {"method": "r²SCAN+rVV10", "program": "dft", "energy_above_hull_meV_per_atom": 135, "band_gap_eV": 4.4, "magnetic_order": "none"}, "notes_on_the_results": {"notes": ["Spin–orbit coupling doesn't change the gap in r²SCAN on this structure, and so is taken not to change HSE06's.", "The remaining notes are on the crystal's structure and ground state.", "Its volume ends 6% smaller than in the measured structure from which it began. The calculation leaves out thermal and zero-point expansion."]}, "run_times": {"this_property": ["HSE06 single point with band energies (66 atoms, 12 k-points, bands at 5 k-points): 26 s on 16 vCPUs (AMD EPYC).", "r²SCAN single point, 2 runs (66 atoms): 8 s (20 k-points) and 17 s (84 k-points) on 16 vCPUs (AMD EPYC).", "r²SCAN single point with band energies, 2 runs (66 atoms, 20 k-points): 7 s (bands at 40 k-points) and 25 s (bands at 82 k-points) on 16 vCPUs (AMD EPYC).", "r²SCAN+SOC single point with band energies (66 atoms, 20 k-points, with a search for the band edges over many further k-points): 30 s on 16 vCPUs (AMD EPYC).", "Together these used 30 vCPU-minutes.", "Of these, the runs added for a study of the band edges with spin–orbit coupling (methods run: r²SCAN, r²SCAN+SOC) used 23 vCPU-minutes.", "A calculation may also rest on runs that weren't added for it."]}}